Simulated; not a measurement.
{"formula": "Nb3Co3C", "space_group": "Fd-3m", "property": "Bader charges", "method": {"name": "r²SCAN, with Bader's analysis of the density", "program": "our DFT code", "known_error": "In our tests on over 100 crystals, our DFT code's and VASP's mean charges of an element differed by 0.01 e in the median, and by about 0.3 e at most, in perchlorates, where our DFT code's match a calculation with all the electrons."}, "notes": ["A Bader charge is not an oxidation state: in a salt it's usually smaller, and in an alloy it also counts how the atoms share the space.", "Our own script averages the atoms' charges, and gives any maximum of the density on a bond between two like atoms of a non-metal or metalloid to those atoms.", "Electrons between the atoms, as in an electride, count as an atom's unless the density has a maximum there.", "The remaining notes are on the crystal's structure and ground state.", "r²SCAN puts the magnetic metals Cr, Fe and Co too low in energy beside many of their compounds, so one that has been made can seem unstable, most of all where that element is among its competing phases.", "r²SCAN can give a metal moments that are too large, or that the real one lacks, and can choose the wrong order."], "values": {"mean_charges_e": {"Nb": 1.16, "Co": -0.51, "C": -1.96}, "mean_basin_volumes_Å3": {"Nb": 13.9, "Co": 13.2, "C": 10.8}}, "structure": {"origin_choice": 2, "cell": {"a": 11.373}, "sites": [["Nb", "48f", 0.4322, 0.125, 0.125], ["Co", "16c", 0, 0, 0], ["Co", "32e", 0.2012, 0.2012, 0.2012], ["C", "16d", 0.5, 0.5, 0.5]], "relaxed_in": "r²SCAN", "starting_structure": "a calculated one from the Materials Project"}, "ground_state": {"method": "r²SCAN", "program": "our DFT code", "energy_above_hull_meV_per_atom": 36, "magnetic_order": "ferromagnetic"}, "run_times": {"this_property": ["Our DFT code, r²SCAN single point with Bader charges (28 atoms, 6×6×6 k-mesh, spin-polarised): 79 s on 16 vCPUs (AMD EPYC)."]}}